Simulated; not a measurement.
{"formula": "Co7Pd", "space_group": "P-6m2", "property": "magnetic ground state among collinear orders", "method": {"name": "r²SCAN", "program": "dft", "known_error": "On metals of V to Ni other than oxides and halides in our tests, it told rightly whether a magnet has a net moment or is an antiferromagnet in 82 of 96, made strong magnets' net moments 14% too large on average, and gave moments to 13 of 22 that have no magnetic order. Its competing phases and elements may have used one too. Put on one zero, their energies agreed within 0.13 meV per atom in nine of ten, but about one magnetic run in fifty ended in another state."}, "notes": ["The moments are spins alone, and a site's is that within a sphere whose radius is about 0.4 of its atom's shortest bond.", "A label such as Co1 counts that element's sites, in the structure's order.", "Moments that are too large can reverse the polarisation's sign, as they do in iron.", "r²SCAN puts the magnetic metals Cr, Fe and Co too low in energy beside many of their compounds, so one that has been made can seem unstable, most of all where that element is among its competing phases.", "In our tests r²SCAN made most magnetic metals' net moments too large, a few by over half. A weak moment can be several times too large, and even a large one may not be real."], "caution": "Some of these results are doubtful; see the notes after them.", "structure": {"cell": {"a": 5.061, "c": 4.07}, "sites": [["Co", "1a", 0, 0, 0], ["Co", "3j", 0.5062, 0.4938, 0], ["Co", "3k", 0.8331, 0.1669, 0.5], ["Pd", "1d", "1/3", "2/3", 0.5]], "relaxed_in": "r²SCAN", "starting_structure": "a calculated one from the Alexandria database"}, "values": {"magnetic_order": "ferromagnetic", "kind_of_order_is_decided_in_this_method": true, "net_moment_μB_per_formula_unit": 13.09, "magnetisation_T": 1.69, "site_moments_μB": {"Co1": 1.93, "Co2": 1.99, "Co3": 1.96, "Pd": 0.32}, "spin_polarisation_at_fermi_level_percent": -69, "list_of_orders": [{"order": "parallel spins", "energy_meV_per_magnetic_atom": 0}, {"order": "spins opposed in none of the Co2–Co2 pairs at 2.44 Å, none of the Co2–Co3 pairs at 2.49 Å, 2/3 of the Co1–Co3 pairs at 2.51 Å and 2/3 of the Co1–Co2 pairs at 2.53 Å", "energy_meV_per_magnetic_atom": 182}, {"order": "spins opposed in none of the Co2–Co2 pairs at 2.44 Å, half of the Co2–Co3 pairs at 2.49 Å, half of the Co1–Co3 pairs at 2.51 Å and none of the Co1–Co2 pairs at 2.53 Å", "energy_meV_per_magnetic_atom": 193}]}, "ground_state": {"method": "r²SCAN", "program": "dft", "energy_above_hull_meV_per_atom": 60}, "notes_on_the_results": {"notes": ["By their coarse meshes of k-points, the list's energies can be several meV off.", "The polarisation is averaged over about 0.1 eV, and is negative since it favours the minority spin.", "This is the lowest state found from 13 collinear starts. The list's distances and energies, per Co, are from rougher runs with fewer k-points, on the structure relaxed from parallel spins. With the two compared states relaxed and with the full k-points, the best other state lies 147 meV per Co higher. The list leaves out further states, from +251 up."]}}